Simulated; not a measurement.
{"formula": "Ca4Au3Si", "space_group": "Pmm2", "property": "electric field gradients and quadrupole couplings", "method": {"name": "r²SCAN", "program": "dft", "known_error": "These runs use's own PAW data, which differ from the ground state's."}, "notes": ["The gradients are for atoms at rest. Vzz is the tensor's principal value of largest size. A coupling is the size of eQVzz/h, for the isotope's tabulated quadrupole moment Q (Stone, IAEA, INDC(NDS)-0833, 2021). A site's number counts its element's sites in the structure's order.", "Spin–orbit coupling is left out, which can move the gradients at and beside Au. In our tests it moved some heavy elements' by next to nothing, and Bi's in Bi₂Se₃ by over half."], "caution": "Some of these results are doubtful; see the notes after them.", "structure": {"cell": {"a": 4.046, "b": 4.474, "c": 11.037}, "sites": [["Ca", "1a", 0, 0, 0], ["Ca", "1b", 0, 0.5, 0.2792], ["Ca", "1c", 0.5, 0, 0.4933], ["Ca", "1d", 0.5, 0.5, 0.7848], ["Au", "1a", 0, 0, 0.7203], ["Au", "1b", 0, 0.5, 0.5601], ["Au", "1c", 0.5, 0, 0.2046], ["Si", "1d", 0.5, 0.5, 0.0698]], "relaxed_in": "r²SCAN", "starting_structure": "a calculated one from the Alexandria database"}, "values": {"sites": {"Ca1": {"Vzz_1e21_V_per_m2": 0.62, "asymmetry": 0.04, "isotope": "43Ca", "quadrupole_coupling_size_MHz": 0.615, "highest_NQR_line_MHz": 0.132}, "Ca2": {"Vzz_1e21_V_per_m2": 0.16, "asymmetry": 0.72, "isotope": "43Ca", "quadrupole_coupling_size_MHz": 0.153, "highest_NQR_line_MHz": 0.031}, "Ca3": {"Vzz_1e21_V_per_m2": 0.53, "asymmetry": 0.52, "isotope": "43Ca", "quadrupole_coupling_size_MHz": 0.527, "highest_NQR_line_MHz": 0.11}, "Ca4": {"Vzz_1e21_V_per_m2": -0.33, "asymmetry": 0.37, "isotope": "43Ca", "quadrupole_coupling_size_MHz": 0.321, "highest_NQR_line_MHz": 0.068}, "Au1": {"Vzz_1e21_V_per_m2": 14.5, "asymmetry": 0.61, "Vzz_axis": "along a", "isotope": "197Au", "quadrupole_coupling_size_MHz": 192, "highest_NQR_line_MHz": 102}, "Au2": {"Vzz_1e21_V_per_m2": 14.3, "asymmetry": 0.29, "Vzz_axis": "along a", "isotope": "197Au", "quadrupole_coupling_size_MHz": 189, "highest_NQR_line_MHz": 96.0}, "Au3": {"Vzz_1e21_V_per_m2": 35.7, "asymmetry": 0.69, "Vzz_axis": "along a", "isotope": "197Au", "quadrupole_coupling_size_MHz": 472, "highest_NQR_line_MHz": 254}, "Si": {"Vzz_1e21_V_per_m2": 1.39, "asymmetry": 0.31}}}, "ground_state": {"method": "r²SCAN", "program": "dft", "energy_above_hull_meV_per_atom": 58, "magnetic_order": "none"}, "notes_on_the_results": {"notes": ["By Löwdin's projections in the DFT code, Au1's d orbitals hold 9.72 electrons, and dxy + dx²−y² − (dxz + dyz)/2 − dz² is −0.01, with z along the axis of Vzz; Au2's d orbitals hold 9.72 electrons, and dxy + dx²−y² − (dxz + dyz)/2 − dz² is −0.01, with z along the axis of Vzz; Au3's d orbitals hold 9.63 electrons, and dxy + dx²−y² − (dxz + dyz)/2 − dz² is −0.03, with z along the axis of Vzz. These counts move charge from anions to cations, so they compare only between sites with like neighbours, and to about 0.03 electron. A positive imbalance makes Vzz more positive, but uneven p orbitals, which aren't counted, often outweigh it.", "The gradient at Au1, Au2 and Au3 is less sure than the known error says. Those of linear gold(I) were 11 to 38% too small, and those of square-planar gold(III) up to 1.9 mm/s off, most of all where the measured one is near zero.", "At Ca1, Ca2, Ca3, Ca4 and Si, a coarser mesh of k-points may change the gradient by up to a quarter, or by 0.04 × 10²¹ V/m² where it is small."]}, "run_times": {"this_property": ["r²SCAN single point with electric field gradients (8 atoms, 1,950 k-points): 6.3 min on 4 vCPUs (Intel Xeon).", "r²SCAN single point with electric field gradients on a coarser k-mesh as a check (8 atoms, 880 k-points): 79 s on 4 vCPUs (Intel Xeon).", "r²SCAN single point (8 atoms, 432 k-points): 45 s on 4 vCPUs (AMD EPYC).", "Together these used 33 vCPU-minutes."]}}